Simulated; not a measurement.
{"formula": "WCr3B4", "space_group": "Imm2", "property": "plasma frequency and Fermi velocity", "method": {"name": "r²SCAN", "program": "The DFT code and BoltzTraP2 26.3.1", "known_error": "In our tests on 28 metals, its plasma frequencies missed the measured ones by 13% in the median and were mostly too high, most of all in the magnets Fe and FeSn, at 1.7 and 2.6 times the measured."}, "notes": ["BoltzTraP2 interpolated the bands from 3174 irreducible k-points. The sums over the Fermi surface are at 300 K, without spin–orbit coupling, averaged over magnetic domains. The plasma frequency is Drude's, unscreened. All electrons are taken to have one mean free path λ, which isn't calculated. Correlations that make electrons heavier are left out.", "These are the figures of the magnetic order that is given, and can change much with that order.", "The remaining notes are on the crystal's structure and ground state.", "r²SCAN puts the magnetic metals Cr, Fe and Co too low in energy beside many of their compounds, so one that has been made can seem unstable, most of all where that element is among its competing phases.", "r²SCAN can give a metal moments that are too large, or that the real one lacks, and can choose the wrong order."], "values": {"plasma_frequency_eV": 2.19, "rms_fermi_velocity_1e5_m_per_s": 2.26, "resistivity_times_mean_free_path_1e-16_ohm_m2": 25.8, "lowest_plasma_frequency_eV": 2.11, "highest_plasma_frequency_eV": 2.27, "resistivity_times_mean_free_path_along_best_axis_1e-16_ohm_m2": 24.1, "resistivity_times_mean_free_path_along_worst_axis_1e-16_ohm_m2": 29.4}, "structure": {"cell": {"a": 2.977, "b": 2.995, "c": 15.99}, "sites": [["W", "2a", 0, 0, 0], ["Cr", "2a", 0, 0, 0.3942], ["Cr", "2b", 0, 0.5, 0.2538], ["Cr", "2b", 0, 0.5, 0.6485], ["B", "2a", 0, 0, 0.5487], ["B", "2a", 0, 0, 0.8531], ["B", "2b", 0, 0.5, 0.1129], ["B", "2b", 0, 0.5, 0.7905]], "relaxed_in": "r²SCAN", "starting_structure": "a calculated one from the Open Quantum Materials Database"}, "ground_state": {"method": "r²SCAN", "program": "dft", "energy_above_hull_meV_per_atom": 7, "magnetic_order": "antiferromagnetic"}, "notes_on_the_results": {"notes": ["The plasma frequency is 2.27 eV along b, 2.18 along a and 2.11 along c, with a root mean square of 2.19. On their own k-mesh, these sums have 0.32 states per eV and atom at the Fermi level.", "The resistivity times λ is 24.1 × 10⁻¹⁶ Ω m² along b, 24.5 along a and 29.4 along c, with a harmonic mean of 25.8."]}, "run_times": {"this_property": ["r²SCAN single point with band energies, 12 runs (16 atoms, 672 k-points, spin-polarised): from 41 s (bands at 183 k-points) to 94 s (bands at 635 k-points) on 16 vCPUs (AMD EPYC), summing to 16 min.", "BoltzTraP2, band interpolation and Boltzmann transport, 3 runs (16 atoms, 14 bands): from 5 s (183 irreducible k-points) to 12 s (1,159 irreducible k-points) on 4 vCPUs (AMD EPYC), summing to 25 s.", "BoltzTraP2, band interpolation and Boltzmann transport (16 atoms, 14 bands, 3,174 irreducible k-points): 43 s on 32 vCPUs (Intel Xeon).", "Together these used 4.6 vCPU-hours."]}}